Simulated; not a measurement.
{"formula": "Ca2Au6Ge", "space_group": "Fm-3m", "property": "orbital make-up of the electronic states", "method": {"name": "r²SCAN, with Löwdin's projections of the states", "program": "our DFT code", "known_error": "In our tests on 61 crystals, our DFT code and VASP agreed within 0.05 eV on a centre and 1 point on a share nine times in ten, but another choice of orbitals often changes a share by 10 to 60% of itself, and typically moves a centre by 0.1 eV, or by 0.3 for an early metal's d and 0.7 for a metal's p."}, "notes": ["Our DFT code projects the states on free atoms' orbitals, made orthogonal by Löwdin's method, and our own script averages over energy, so counts and shares are approximate.", "A shell's centre is the mean energy of the middle 80% of its filled states, over all its element's atoms, and its marks are the means around their 10% and 90% points. Its count includes its share of the bonds, so a formally empty shell has one too.", "Energies are from the Fermi level, and states are counted down to −12 eV, or −17 for Ge 4s and Ge 4p. A shell may have gaps between its marks, so its centre is a mean and needn't be a level. Weight in a distant band can pull a mark far out, and the centre too.", "Densities of states are of both spins, and are converged to about 5%, except beside narrow peaks and in dips. Those at the Fermi level are averaged over about 0.1 eV, so beside a steep edge they take in its tail.", "The empty d shell of Ca is projected on for the shares, and not for the counts.", "The d shell of Ca is wide enough to take in part of the neighbours' states, so its weight at the Fermi level can be too high.", "These states are calculated without spin–orbit coupling, which would split Au 5d."], "caution": "Some of these results are doubtful; see the notes after them.", "values": {"filled_shells": {"Au 5d": {"electrons_per_atom": 9.8, "centre_eV": -4.71, "lower_mark_eV": -6.1, "upper_mark_eV": -3.2}, "Ge 4s": {"electrons_per_atom": 1.6, "centre_eV": -9.56, "lower_mark_eV": -10.9, "upper_mark_eV": -2.2}, "Ge 4p": {"electrons_per_atom": 3.3, "centre_eV": -4.26, "lower_mark_eV": -7.0, "upper_mark_eV": -1.0}}, "states_at_the_fermi_level_per_eV_per_atom": 0.36, "mean_states_per_eV_per_atom_in_ranges_from_the_fermi_level": {"−1.5 to 0 eV": 0.3, "−0.3 to 0 eV": 0.33, "0 to 0.3 eV": 0.35, "0 to 1.5 eV": 0.4}, "shares_at_the_fermi_level_percent": {"Ca 3d": 18, "Au 5d": 14, "Ge 4p": 14, "Ge 4s": 3, "the rest": 51}, "states_at_the_fermi_level_per_eV_per_atom_of_its_element": {"Ca 3d": 0.28, "Au 5d": 0.077, "Ge 4s": 0.1, "Ge 4p": 0.44}}, "structure": {"cell": {"a": 9.122}, "sites": [["Ca", "8c", 0.25, 0.25, 0.25], ["Au", "24e", 0.2766, 0, 0], ["Ge", "4a", 0, 0, 0]], "relaxed_in": "r²SCAN", "starting_structure": "a calculated one from the Alexandria database"}, "ground_state": {"method": "r²SCAN", "program": "our DFT code", "energy_above_hull_meV_per_atom": 89, "magnetic_order": "none"}, "notes_on_the_results": {"notes": ["Within 1.5 eV of the Fermi level the density of states, per eV and atom and averaged over about 0.1 eV, is highest (0.57) at the upper end of that range. Unaveraged, it is under 0.002, as in a gap or a very light band, from about −1.64 to −1.44 eV.", "The rest of the states lies in shells that aren't named, such as most elements' outer s, or in no orbital, as between the atoms. At the Fermi level it is so large that the named shells are a poor description. Most metals' empty p shells aren't projected on, so their neighbours' counts and shares take in part of that weight.", "The remaining notes are on the crystal's structure and ground state.", "Another structure of this formula, one from Alexandria in space group P-3m1, lies 57 meV per atom below the crystal."]}, "run_times": {"this_property": ["Our DFT code, r²SCAN single point with density of states, 2 runs (9 atoms, 7×7×7 k-mesh, 13×13×13 k-mesh for the density of states): 43 to 46 s each on 4 vCPUs (Intel Xeon).", "Of these, the runs added for the analysis of the shells (methods run: r²SCAN) used 3.1 vCPU-minutes.", "Of these, the runs added for the analysis of the Fermi level (methods run: r²SCAN) used 2.9 vCPU-minutes.", "A calculation may also rest on runs that weren't added for it."]}}